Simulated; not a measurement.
{"formula": "Na2Sc2USe6", "space_group": "C2/m", "property": "band gap", "method": {"name": "HSE06, without phonons or spin–orbit coupling", "program": "dft", "known_error": "We have no test on such magnets, and in our tests on four magnetic dioxides of actinides HSE06 missed the measured gap by 0.3 eV on average."}, "notes": ["Whether the gap is direct is judged in the zone of the magnetic cell, which is twice as large as the crystal's primitive cell and folds its bands.", "Spin–orbit coupling, which is left out, splits a partly filled f shell, and may change this gap markedly.", "The remaining notes are on the crystal's structure and ground state.", "A partly filled 5f shell has several states in r²SCAN, and a calculation can end in one that is up to 0.1 eV per atom above the lowest, with another gap and another ranking of the magnetic orders.", "The ground state's moments on uranium are the spins alone, without the orbital moments that spin–orbit coupling brings. The real moments on uranium, and their order, may be quite different, or they may vanish.", "r²SCAN puts the filled 5f levels of uranium too high and the empty ones too low, so the real gap may be much wider than r²SCAN's.", "r²SCAN+rVV10 can choose the wrong magnetic order, or give one to a crystal that really has none."], "caution": "The crystal's structure or ground state is in some doubt; see the notes after the results.", "values": {"band_gap_eV": 2.3, "gap_type": "indirect", "least_direct_gap_eV": 2.38, "band_gap_with_spin_orbit_eV": null}, "structure": {"cell": {"a": 6.849, "b": 11.983, "c": 7.226, "beta": 108.3}, "sites": [["Na", "4g", 0, 0.1644, 0], ["Sc", "4h", 0, 0.3327, 0.5], ["U", "2c", 0, 0, 0.5], ["Se", "4i", 0.2718, 0, 0.2763], ["Se", "8j", 0.2447, 0.1727, 0.7234]], "relaxed_in": "r²SCAN+rVV10", "starting_structure": "a calculated one from the Alexandria database"}, "ground_state": {"method": "r²SCAN+rVV10", "program": "dft", "energy_above_hull_meV_per_atom": 22, "band_gap_eV": 0.81, "band_gap_with_spin_orbit_eV": 0.71, "magnetic_order": "antiferromagnetic", "kind_of_order_is_decided_in_this_method": false}, "notes_on_the_results": {"notes": ["HSE06 with spin–orbit coupling isn't set up here for magnets. The change that the coupling makes in r²SCAN+rVV10 would leave a gap of 2.20 eV, but what it does to this partly filled shell there needn't hold in HSE06.", "The remaining notes are on the crystal's structure and ground state.", "The magnetic order is undecided, since the lowest states are too close to rank with confidence.", "The gap depends on the order: in r²SCAN+rVV10 and on the same k-points, another state, with a net moment of 2.0 μB per formula unit, has a gap that is 0.16 eV narrower.", "In its magnetic order, a distortion strains the crystal by up to 0.3%, which is averaged out in the structure that is given."]}, "run_times": {"this_property": ["HSE06 single point with band energies, 2 runs (22 atoms, 18 k-points, bands at 8 k-points, spin-polarised): 32 min to 1.8 h each on 32 vCPUs (Intel Xeon).", "PBEsol+U single point, 2 runs (22 atoms, 6 k-points, spin-polarised): 28 s to 7.3 min each on 4 vCPUs (Intel Xeon).", "PBEsol+U search for the lowest filling of the orbitals (22 atoms, 6 k-points, spin-polarised, light settings): 7.4 min on 4 vCPUs (Intel Xeon).", "Together these used 76 vCPU-hours."]}}